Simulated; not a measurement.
{"formula": "Sc2Mg3Co2", "space_group": "Cmmm", "property": "magnetic moments under pressure", "method": {"name": "r²SCAN, from cells of slightly less and more volume with the shape and atoms relaxed, at 0 K", "program": "dft", "known_error": "In our tests of r²SCAN on three strongly magnetic metals, the net moment's fall with pressure was within 12% of the measured one in two of them, but three times too small in YFe₂, and in 29 crystals whose d ln m/d ln V was 1 or more, another meta-GGA found no magnetic order in half, and typically differed by a factor of two in the rest."}, "notes": ["The remaining notes are on the crystal's structure and ground state.", "r²SCAN puts the magnetic metals Cr, Fe and Co too low in energy beside many of their compounds, so one that has been made can seem unstable, most of all where that element is among its competing phases.", "r²SCAN can give a metal moments that are too large, or that the real one lacks, and can choose the wrong order."], "caution": "The crystal's structure or ground state is in some doubt; see the notes after the results.", "values": {"log_moment_slope_with_log_volume": 0.92, "hydrostatic_bulk_modulus_GPa": 56.6}, "structure": {"cell": {"a": 3.662, "b": 21.476, "c": 3.447}, "sites": [["Sc", "4i", 0, 0.179, 0], ["Mg", "2a", 0, 0, 0], ["Mg", "4j", 0, 0.415, 0.5], ["Co", "4j", 0, 0.2841, 0.5]], "relaxed_in": "r²SCAN", "starting_structure": "a guess, made by putting other elements into a structure that a learned potential had relaxed, and scaling its cell"}, "ground_state": {"method": "r²SCAN", "program": "dft", "energy_above_hull_meV_per_atom": 52, "magnetic_order": "antiferromagnetic", "kind_of_order_is_decided_in_this_method": false}, "notes_on_the_results": {"notes": ["With 2% less and more volume (steps of 0.02 in ln V), and the shape and atoms relaxed, in the same magnetic order, the pressure changes by +1.18 and −1.08 GPa, which is a bulk modulus of 56.6 GPa. Each 1% of volume changes a by 0.25%, b by 0.43% and c by 0.32%.", "The integral of the spin density's size, which is 0.54 μB per atom, changes by −1.86% when squeezed and by +1.83% when stretched, so d ln m/d ln V is 0.92.", "The remaining notes are on the crystal's structure and ground state.", "The magnetic order is undecided, since the lowest states are too close to rank with confidence."]}, "run_times": {"this_property": ["r²SCAN relaxation in a fixed cell, 8 runs (14 atoms, 336 k-points, spin-polarised): from 25 s to 62 s (both of those: 3 steps) on 16 vCPUs, summing to 5.3 min."]}}